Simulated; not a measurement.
{"formula": "Au2BiSb", "space_group": "R-3m", "property": "band gap", "method": {"name": "HSE06, without phonons or spin–orbit coupling, but for the values that name the coupling", "program": "dft", "known_error": "In our tests HSE06 closed several narrow gaps, of up to 0.3 eV, and an optical one of 0.75 eV. A zero can also be false where the real crystal has a lower symmetry."}, "values": {"band_gap_eV": 0.0, "band_gap_with_spin_orbit_eV": 0.0}, "structure": {"cell": {"a": 4.079, "c": 19.885}, "sites": [["Au", "6c", 0, 0, 0.2446], ["Bi", "3a", 0, 0, 0], ["Sb", "3b", 0, 0, 0.5]], "relaxed_in": "r²SCAN+rVV10", "starting_structure": "a calculated one from the Alexandria database"}, "ground_state": {"method": "r²SCAN+rVV10", "program": "dft", "energy_above_hull_meV_per_atom": 31, "band_gap_eV": 0.0, "band_gap_with_spin_orbit_eV": 0.0, "magnetic_order": "none"}, "notes_on_the_results": {"notes": ["When HSE06 is made self-consistent with spin–orbit coupling, there is still no gap."]}, "run_times": {"this_property": ["HSE06 single point with band energies (4 atoms, 196 k-points, bands at 7 k-points): 15 s on 16 vCPUs (AMD EPYC).", "r²SCAN+SOC single point with band energies (4 atoms, 256 k-points, with a search for the band edges over many further k-points): 10 s on 16 vCPUs (AMD EPYC).", "HSE06+SOC single point with band energies (4 atoms, 196 k-points, bands at 3 k-points): 2.1 min on 16 vCPUs (AMD EPYC).", "r²SCAN single point, 2 runs (4 atoms): 3 s (108 k-points) and 9 s (2,048 k-points) on 4 vCPUs (AMD EPYC).", "r²SCAN single point with band energies (4 atoms, 500 k-points, bands at 213 k-points): 11 s on 4 vCPUs (AMD EPYC).", "Together these used 42 vCPU-minutes."]}}